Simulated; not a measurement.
{"formula": "UO2Br", "space_group": "Cmcm", "property": "Bader charges", "method": {"name": "r²SCAN+rVV10, with Bader's analysis of the density", "program": "our DFT code", "known_error": "In our tests on over 100 crystals, our DFT code's and VASP's mean charges of an element differed by 0.01 e in the median, and by about 0.3 e at most, in perchlorates, where our DFT code's match a calculation with all the electrons."}, "notes": ["Sites are numbered by element in the order of the structure's list, and are given only where an element's atoms differ by 0.05 e or more.", "A Bader charge is not an oxidation state: in a salt it's usually smaller, and in an alloy it also counts how the atoms share the space.", "Our own script averages the atoms' charges, and gives any maximum of the density on a bond between two like atoms of a non-metal or metalloid to those atoms.", "The values leave out spin–orbit coupling.", "The remaining notes are on the crystal's structure and ground state.", "A partly filled 5f shell has several states in r²SCAN, and a calculation can end in one that is up to 0.1 eV per atom above the lowest, with another gap and another ranking of the magnetic orders.", "The ground state's moments on uranium are the spins alone, without the orbital moments that spin–orbit coupling brings. The real moments on uranium, and their order, may be quite different, or they may vanish.", "r²SCAN puts the filled 5f levels of uranium too high and the empty ones too low, so the real gap may be much wider than r²SCAN's, as it was by 1.5 to 2 eV in our tests of three dioxides.", "With spin–orbit coupling a gap in r²SCAN+rVV10 is usually too narrow, so it needn't be nearer the real one than the gap without.", "r²SCAN+rVV10 can choose the wrong magnetic order, or give one to a crystal that really has none."], "caution": "The crystal's structure or ground state is in some doubt; see the notes after the results.", "structure": {"cell": {"a": 4.114, "b": 20.158, "c": 4.001}, "sites": [["U", "4c", 0, 0.078, 0.25], ["O", "4c", 0, 0.5778, 0.25], ["O", "4c", 0, 0.9641, 0.25], ["Br", "4c", 0, 0.8143, 0.25]], "relaxed_in": "r²SCAN+rVV10", "starting_structure": "a measured one from the Crystallography Open Database"}, "values": {"mean_charges_e": {"U": 2.8, "O": -1.12, "Br": -0.56}, "charges_of_unlike_sites_e": {"O1": -1.08, "O2": -1.15}, "mean_basin_volumes_Å3": {"U": 16.0, "O": 14.6, "Br": 37.7}}, "ground_state": {"method": "r²SCAN+rVV10", "program": "our DFT code", "energy_above_hull_meV_per_atom": 0, "magnetic_order": "antiferromagnetic"}, "notes_on_the_results": {"notes": ["The remaining notes are on the crystal's structure and ground state.", "In its magnetic order, a distortion shifts atoms by up to 0.06 Å, which is averaged out in the structure that is given."]}, "run_times": {"this_property": ["Our DFT code, r²SCAN+rVV10 single point with Bader charges (16 atoms, 120 k-points, spin-polarised): 63 s on 16 vCPUs (AMD EPYC)."]}}